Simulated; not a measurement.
{"molecule": "SiCl2(OtBu)", "what": "The cross section and rate for the ionisation of (tert-butoxo)dichlorosilicon by electrons, with its polarisability, in the gas", "formula": "C4H9Cl2OSi", "ligands": {"OtBu": "tert-butoxo"}, "about": "Each species is calculated as one molecule in vacuum, in its lowest form found. Molecules are chosen to fill series, and some have never been made.", "series": ["The ions of MCl2(OtBu), in the gas", "The ions of Si(OtBu)X2, in the gas", "The ions of SiCl2X, in the gas", "The ions of SiClₙ(OtBu), in the gas", "The ions of SiCl₃₋ₙ(OtBu)ₙ, in the gas"], "method": {"structure": "The lowest form found of the neutral, a doublet, from starts that the learned potential OrbMol-v2 proposed. It was relaxed in ωB97X-D3(BJ), in PySCF.", "cross_section": "The binary-encounter-Bethe (BEB) model of Kim and Rudd (Phys. Rev. A 50, 3954), a formula with no fitted constant, on the binding and kinetic energies of Hartree–Fock orbitals from PySCF 2.15.1. Those are in def2-TZVP. The level with the largest share (94%) of the orbital that ωB97X-D3(BJ)'s ion lacks is moved to ωB97M-V's vertical ionisation energy, as is any that lies above that, and the others keep Hartree–Fock's energies, which are often too deep. The rates depend strongly on those levels, so they're rougher than the peak. It's the total over all the ions that a collision gives, but leaves out excitation followed by autoionisation. Orbitals of like energies are listed together. Atoms beyond Ne have that basis uncontracted, and SBKJC core potentials, after Huo and Kim (Chem. Phys. Lett. 319, 576). Ionisation from those cores is left out.", "on_G₀W₀'s_levels": "The same sum, on ωB97X-D3(BJ)'s orbitals in that basis, with their binding energies from PySCF's G₀W₀ (density-fitted, by analytic continuation), and with no level moved. Each estimates a band of the photoelectron spectrum, without spin–orbit coupling, though beyond about 20 eV a real band often breaks up into satellites. Levels that DFT puts deeper than 40 eV only keep DFT's energies, and are marked so. A level's make-up is Löwdin's, in the free atoms' orbitals. Each spin has levels of its own, which only roughly stand for the ion's multiplets.", "dipole_and_polarisability": "ωB97M-V without its VV10 term, in PySCF, with all electrons in x2c-TZVPPall and diffuse functions. The polarisability is the electronic part alone, from the dipole in small static fields."}, "checks_against_measurements": ["On 13 measured peak cross sections of main-group molecules (etchants, CO2 and halides of Si, Ga, Ge and Sn), BEB on Hartree–Fock's levels is off by a mean of 1.54 Å² (20.6%), and it misses the limits that were set beforehand (20% in values, 50% in their differences, and 85% of those with the right sign). Its mean signed error is -9.8%, and its largest is 3.71 Å². Its differences between related molecules are 38% off, and 10 of the 11 that are clearly not zero have the right sign. On those 13, BEB on G₀W₀'s levels is off by 22.7%, and misses the limits too. On 7 more (alcohols, oxides of nitrogen and C2H2), which are too few to judge, the two are off by 12.5% and 20.6%, or 16.1% and 19.5% with a rough value for SiMe4.", "The rates, and the cross sections away from the peak, aren't checked.", "On 240 measured photoelectron bands up to 20 eV, of 50 small closed-shell molecules with no metal (matched in order), G₀W₀ is off by a mean of 0.24 eV (1.6%) and at most 1.0 eV, which passes the limit of 3% that was set beforehand. On 58 measured first bands of closed shells, many with heavy atoms, G₀W₀ is off by a mean of 0.15 eV (1.3%) and at most 0.5 eV, which passes the limit of 3% that was set beforehand. Radicals' aren't checked.", "On 16 measured polarisabilities (of hydrides, halides, three metallocenes and OsO4), ωB97M-V is off by a mean of 0.31 Å³ (3.6%), which passes the limit of 6% that was set beforehand, as do its trends. It had no case like this one, so this counts as unchecked."], "vertical_ionisation_energy_eV": {"ωB97M-V": 8.21, "PBE0-D3(BJ)": 8.34, "r²SCAN-D4": 8.29, "B2GP-PLYP-D3(BJ)": 8.27, "CCSD(T)": 8.3}, "Hartree–Fock_orbitals_[binding_eV,kinetic_eV,electrons]": [[9.6, 24.9, 1, "moved to the ionisation energy"], [12.2, 36.3, 2], [12.5, 35.3, 1], [12.6, 30.8, 2], [12.8, 32.5, 2], [13.1, 29.2, 2], [13.4, 24.6, 1], [13.4, 28.2, 1], [13.8, 26.2, 1], [14.1, 32.7, 2], [14.4, 34.7, 2], [14.5, 29.0, 3], [14.9, 30.2, 2], [15.2, 27.7, 1], [15.8, 30.3, 4], [16.7, 23.2, 1], [17.3, 26.0, 1], [17.5, 33.3, 3], [17.7, 32.2, 1], [18.8, 33.8, 2], [21.9, 40.9, 2], [25.9, 34.9, 4], [29.4, 28.6, 1], [29.5, 24.5, 1], [29.5, 37.2, 1], [30.0, 16.2, 2], [30.5, 14.7, 1], [37.4, 67.4, 2], [306.1, 435.9, 8], [559.7, 794.3, 2]], "BEB_cross_section_Å²": {"10 eV": 0.226, "12 eV": 0.463, "15 eV": 1.83, "20 eV": 6.19, "30 eV": 12.8, "50 eV": 18.6, "70 eV": 19.9, "100 eV": 19.5, "200 eV": 15.5, "500 eV": 9.08, "1000 eV": 5.49}, "its_peak": {"eV": 76, "Å²": 20.0}, "BEB_rate_coefficient_for_Maxwellian_electrons_m³_per_s": {"kT = 2 eV": {"value": 3.8e-16, "with_the_methods'_highest_and_lowest_ionisation_energies": [3.6e-16, 3.8e-16]}, "kT = 3 eV": {"value": 3.1e-15, "with_the_methods'_highest_and_lowest_ionisation_energies": [3e-15, 3.1e-15]}, "kT = 5 eV": {"value": 2.2e-14, "with_the_methods'_highest_and_lowest_ionisation_energies": [2.2e-14, 2.2e-14]}, "kT = 10 eV": {"value": 1.3e-13, "with_the_methods'_highest_and_lowest_ionisation_energies": [1.3e-13, 1.3e-13]}}, "on_G₀W₀'s_levels": {"G₀W₀_levels_[binding_eV,kinetic_eV,electrons,make-up]": [[8.7, 26.4, 1, "30% Si 3p, 26% Cl 3p"], [11.1, 45.1, 1, "35% O 2p, 32% Cl 3p"], [11.2, 44.0, 1, "35% Cl 3p, 32% O 2p"], [11.5, 41.3, 1, "37% Cl 3p, 28% O 2p"], [11.8, 28.3, 1, "84% Cl 3p"], [11.8, 34.1, 2, "62% Cl 3p"], [12.1, 28.8, 2, "70% Cl 3p"], [12.5, 29.0, 2, "73% Cl 3p"], [12.7, 26.1, 1, "58% Cl 3p, 24% C 2p"], [12.9, 29.9, 1, "36% C 2p, 35% Cl 3p"], [13.2, 33.9, 3, "39% C 2p, 24% H 1s"], [13.6, 28.8, 1, "39% C 2p, 29% H 1s"], [13.6, 30.6, 2, "50% C 2p, 36% H 1s"], [13.8, 29.3, 1, "37% Cl 3p, 29% C 2p"], [14.0, 31.2, 1, "37% C 2p, 25% Cl 3p"], [14.2, 28.6, 2, "35% Cl 3p, 29% C 2p"], [14.7, 29.5, 4, "44% C 2p, 24% H 1s"], [15.7, 24.5, 1, "37% Cl 3p, 29% C 2p"], [16.0, 31.5, 3, "53% C 2p"], [16.1, 28.8, 2, "40% C 2p"], [17.2, 32.7, 2, "38% C 2p"], [19.7, 41.5, 2, "35% O 2p"], [22.9, 35.7, 4, "47% C 2s, 31% H 1s"], [25.1, 16.4, 2, "81% Cl 3s"], [25.5, 39.4, 2, "48% C 2s"], [25.8, 14.9, 2, "74% Cl 3s"], [31.5, 66.9, 2, "62% O 2s"], [280.2, 435.5, 8, "99% C 1s", "DFT's"], [523.4, 793.8, 2, "100% O 1s", "DFT's"]], "BEB_cross_section_Å²": {"10 eV": 0.14, "12 eV": 0.468, "15 eV": 2.63, "20 eV": 7.81, "30 eV": 15.3, "50 eV": 21.3, "70 eV": 22.6, "100 eV": 21.9, "200 eV": 17.2, "500 eV": 9.99, "1000 eV": 6.03}, "its_peak": {"eV": 73, "Å²": 22.6}, "BEB_rate_coefficient_for_Maxwellian_electrons_m³_per_s": {"kT = 2 eV": 4.3e-16, "kT = 3 eV": 3.8e-15, "kT = 5 eV": 2.7e-14, "kT = 10 eV": 1.5e-13}, "agreement": "Its first level, at 8.68 eV, is 6% above ωB97M-V's vertical ionisation energy. Its peak is 13% above that on Hartree–Fock's levels, and its rate at kT = 3 eV is 23% above theirs."}, "in_ωB97M-V": {"dipole_moment_D": 3.02, "mean_polarisability_Å³": 16.2}, "atoms_in_ωB97X-D3(BJ)_Å": "Si 0.000 0.000 0.000; Cl -1.100 -0.315 -1.721; Cl 1.374 1.468 -0.385; C -2.077 -1.528 1.742; C -2.095 -0.003 1.850; C -2.020 0.441 3.309; C -3.320 0.589 1.155; O -0.918 0.554 1.212; H -1.163 -1.938 2.200; H -2.123 -1.851 0.690; H -2.946 -1.956 2.264; H -2.902 0.087 3.864; H -1.116 0.035 3.787; H -1.983 1.539 3.370; H -3.288 1.688 1.202; H -4.242 0.243 1.648; H -3.354 0.285 0.099", "run_times": ["ωB97X-D3(BJ) relaxations of a neutral species, with its vibrations, and its single points in four functionals and with spin–orbit coupling, and its ions at that structure, its Hartree–Fock orbitals and its dipole in small fields, in PySCF (17 atoms): 1,154 s on 8 vCPUs (AMD EPYC).", "ωB97X-D3(BJ) single points of a neutral and its cation, with the neutral's Hartree–Fock orbitals and G0W0 levels, in PySCF (17 atoms): 261 s on 8 vCPUs (AMD EPYC)."]}